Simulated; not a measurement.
{"formula": "La3PtGe", "space_group": "Pnma", "property": "relaxed structure and formation energy", "method": {"name": "r²SCAN", "program": "dft", "known_error": "On alloys and other crystals with few anions or none in our tests, it missed measured formation enthalpies by 0.05 eV per atom and volumes by 1.5% on average. Its competing phases and elements may have used any of our builds. Put on one zero, their energies agreed within 0.13 meV per atom in nine of ten, but about one magnetic run in fifty ended in another state."}, "notes": ["A learned potential took the relaxation's first steps, and DFT finished it. No distortion of lower symmetry was looked for, except any that an order of spins or orbitals brings, so the crystal may be unstable against one.", "The values with spin–orbit coupling rest on a further run, with no atom moved and the spins started along c. All the others leave it out.", "The hull is built from a list of measured and predicted phases of these elements, in the same method. Most of those were relaxed by a learned potential and then loosely by DFT, which in a few left the potential's cell as it was.", "In our tests the cohesive energies of 22 transition metals missed by 0.4 eV per atom on average, and a compound carries its elements' errors in proportion.", "The states at the Fermi level are averaged over about 0.1 eV.", "A label such as La1 counts that element's sites, in the structure's order.", "The formation energy is relative to double hcp La, fcc Pt and diamond Ge.", "Our list of phases has no other structure of this formula, so none was compared."], "caution": "Some of these results are doubtful; see the notes after them.", "structure": {"cell": {"a": 12.146, "b": 4.318, "c": 11.358}, "sites": [["La", "4c", 0.0465, 0.25, 0.1429], ["La", "4c", 0.2265, 0.25, 0.8027], ["La", "4c", 0.3784, 0.25, 0.0504], ["Pt", "4c", 0.4986, 0.25, 0.8218], ["Ge", "4c", 0.3179, 0.25, 0.504]], "relaxed_in": "r²SCAN", "before_relaxation": {"source": "a calculated one from the Alexandria database", "space_group": "Pnma", "cell": {"a": 12.125, "b": 4.309, "c": 11.399}, "sites": [["La", "4c", 0.0454, 0.25, 0.1424], ["La", "4c", 0.2247, 0.25, 0.8035], ["La", "4c", 0.3782, 0.25, 0.0503], ["Pt", "4c", 0.4977, 0.25, 0.8218], ["Ge", "4c", 0.3172, 0.25, 0.5044]]}}, "values": {"formation_energy_eV_per_atom": -0.93, "energy_above_hull_meV_per_atom": 62, "cohesive_energy_eV_per_atom": 5.2, "band_gap_eV": 0.0, "states_at_fermi_level_per_eV_per_atom": 0.82, "unenhanced_sommerfeld_coefficient_mJ_per_K2_per_mol_of_atoms": 1.94, "density_g_per_cm3": 7.63, "volume_Å3_per_atom": 29.79, "magnetic_order": "ferromagnetic", "kind_of_order_is_decided_in_this_method": false, "net_moment_μB_per_formula_unit": 0.76, "formation_energy_with_spin_orbit_eV_per_atom": -0.92, "band_gap_with_spin_orbit_eV": 0.0, "states_at_fermi_level_with_spin_orbit_per_eV_per_atom": 0.84, "dimensions_of_bonding": 3, "is_polar": false, "nearest_neighbours_Å": {"La–Pt": 2.98, "La–Ge": 3.14}, "neighbours": {"La1": "2 Pt at 3.02 Å, 3 Ge (2 at 3.14 and 1 at 3.24 Å) and 8 La at 3.94 to 4.17 Å", "La2": "2 Pt at 3.11 and 3.31 Å, 3 Ge (2 at 3.19 and 1 at 3.57 Å) and 7 La (1 at 3.36 and 6 at 3.81 to 4.01 Å)", "La3": "3 Pt (1 at 2.98 and 2 at 3.00 Å), 2 Ge at 3.26 Å and 6 La (1 at 3.36 and 5 at 3.81 to 4.04 Å)", "Pt": "7 La at 2.98 to 3.31 Å", "Ge": "8 La at 3.14 to 3.57 Å"}, "lowest_mixture_of_other_formulas": [{"formula": "La4Ge3", "space_group": "I-43d", "share_of_atoms": 0.467, "formation_energy_eV_per_atom": -0.974, "structure_is_by_analogy": true}, {"formula": "La4Pt3", "space_group": "R-3c", "share_of_atoms": 0.311, "formation_energy_eV_per_atom": -1.126, "structure_is_from": "Alexandria"}, {"formula": "La7Pt3", "space_group": "P6_3mc", "share_of_atoms": 0.222, "formation_energy_eV_per_atom": -0.844, "structure_is_from": "the Materials Project"}], "energy_above_that_mixture_meV_per_atom": 62}, "notes_on_the_results": {"notes": ["The magnetic order is undecided, since a rougher run with opposed spins, which are slight within the atomic spheres, ended near or below parallel spins and wasn't followed up. DFT often gives a metal weak moments that the real one lacks, so this one's may not be real."]}, "run_times": {"relaxation_and_ground_state": ["The learned potential PET-MAD, first guess at the structure, which DFT may not use (20 atoms): 11 s on 4 vCPUs (Intel Xeon).", "r²SCAN single point (20 atoms, 20 k-points, spin-polarised): 93 s on 4 vCPUs (Intel Xeon).", "r²SCAN single point, 13 runs (20 atoms): from 25 s (84 k-points, light settings) to 91 s (84 k-points, spin-polarised, light settings) on 16 vCPUs, summing to 12 min.", "r²SCAN relaxation, 2 runs (20 atoms, 6 steps): 76 s (144 k-points) and 2.3 min (84 k-points, spin-polarised) on 16 vCPUs (Intel Xeon).", "r²SCAN single point with band energies (20 atoms, 144 k-points, bands at 94 k-points, spin-polarised): 60 s on 16 vCPUs (AMD EPYC).", "r²SCAN single point with density of states (20 atoms, 32 k-points, 256-point k-mesh for the density of states, spin-polarised): 30 s on 16 vCPUs (AMD EPYC).", "r²SCAN+SOC single point with density of states (20 atoms, 32 k-points, 256-point k-mesh for the density of states): 2.2 min on 16 vCPUs (AMD EPYC).", "Together these used 5.2 vCPU-hours."]}}